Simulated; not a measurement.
{"formula": "NiCu2Zn5", "space_group": "I4/mmm", "property": "plasma frequency and Fermi velocity", "method": {"name": "r²SCAN", "program": "The DFT code and BoltzTraP2 26.3.1", "known_error": "In our tests on 28 metals, its plasma frequencies missed the measured ones by 13% in the median and were mostly too high, most of all in the magnets Fe and FeSn, at 1.7 and 2.6 times the measured."}, "notes": ["BoltzTraP2 interpolated the bands from 1368 irreducible k-points. The sums over the Fermi surface are at 300 K, without spin–orbit coupling. The plasma frequency is Drude's, unscreened. All electrons are taken to have one mean free path λ, which isn't calculated. Correlations that make electrons heavier are left out."], "values": {"plasma_frequency_eV": 7.89, "rms_fermi_velocity_1e5_m_per_s": 10.1, "resistivity_times_mean_free_path_1e-16_ohm_m2": 8.19, "lowest_plasma_frequency_eV": 7.53, "highest_plasma_frequency_eV": 8.07, "resistivity_times_mean_free_path_along_best_axis_1e-16_ohm_m2": 8.03, "resistivity_times_mean_free_path_along_worst_axis_1e-16_ohm_m2": 8.53}, "structure": {"cell": {"a": 3.759, "c": 14.16}, "sites": [["Ni", "2a", 0, 0, 0], ["Cu", "4e", 0, 0, 0.2481], ["Zn", "2b", 0, 0, 0.5], ["Zn", "8g", 0, 0.5, 0.1263]], "relaxed_in": "r²SCAN", "starting_structure": "a calculated one from the Alexandria database"}, "ground_state": {"method": "r²SCAN", "program": "dft", "energy_above_hull_meV_per_atom": 28, "magnetic_order": "none"}, "notes_on_the_results": {"notes": ["The plasma frequency is 8.07 eV in the ab plane and 7.53 along c, with a root mean square of 7.89. On their own k-mesh, these sums have 0.29 states per eV and atom at the Fermi level.", "The resistivity times λ is 8.03 × 10⁻¹⁶ Ω m² in the ab plane and 8.53 along c, with a harmonic mean of 8.19."]}, "run_times": {"this_property": ["r²SCAN single point with band energies, 2 runs (8 atoms, 512 k-points): 15 s (bands at 87 k-points) and 19 s (bands at 212 k-points) on 4 vCPUs (AMD EPYC).", "r²SCAN single point with band energies, 5 runs (8 atoms, 512 k-points): from 10 s (bands at 320 k-points) to 23 s (bands at 1,368 k-points) on 16 vCPUs (AMD EPYC), summing to 74 s.", "BoltzTraP2, band interpolation and Boltzmann transport, 4 runs (8 atoms, 5 bands): from 12 s (212 irreducible k-points) to 22 s (1,368 irreducible k-points) on 4 vCPUs (Intel Xeon), summing to 64 s.", "Together these used 26 vCPU-minutes."]}}